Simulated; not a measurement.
{"formula": "Ni5Ir2GaSi2", "space_group": "P4/mbm", "property": "Bader charges", "method": {"name": "r²SCAN, with Bader's analysis of the density", "program": "our DFT code", "known_error": "In our tests on over 100 crystals, our DFT code's and VASP's mean charges of an element differed by 0.01 e in the median, and by about 0.3 e at most, in perchlorates, where our DFT code's match a calculation with all the electrons."}, "notes": ["Sites are numbered by element in the order of the structure's list, and are given only where an element's atoms differ by 0.05 e or more.", "A Bader charge is not an oxidation state: in a salt it's usually smaller, and in an alloy it also counts how the atoms share the space.", "Our own script averages the atoms' charges, and gives any maximum of the density on a bond between two like atoms of a non-metal or metalloid to those atoms.", "Electrons between the atoms, as in an electride, count as an atom's unless the density has a maximum there.", "The values leave out spin–orbit coupling."], "caution": "The crystal's structure or ground state is in some doubt; see the notes after the results.", "structure": {"cell": {"a": 8.115, "c": 3.605}, "sites": [["Ni", "2c", 0, 0.5, 0.5], ["Ni", "8j", 0.0708, 0.2026, 0.5], ["Ir", "4g", 0.1695, 0.6695, 0], ["Ga", "2a", 0, 0, 0], ["Si", "4g", 0.3745, 0.8745, 0]], "relaxed_in": "r²SCAN", "starting_structure": "a calculated one from the Alexandria database"}, "values": {"mean_charges_e": {"Ni": -0.1, "Ir": -1.07, "Ga": 0.56, "Si": 1.06}, "charges_of_unlike_sites_e": {"Ni1": -0.15, "Ni2": -0.09}, "mean_basin_volumes_Å3": {"Ni": 10.7, "Ir": 18.6, "Ga": 11.5, "Si": 8.2}}, "ground_state": {"method": "r²SCAN", "program": "our DFT code", "energy_above_hull_meV_per_atom": 81, "magnetic_order": "ferromagnetic", "kind_of_order_is_decided_in_this_method": false}, "notes_on_the_results": {"notes": ["The remaining notes are on the crystal's structure and ground state.", "The magnetic order is undecided, since the lowest states are too close to rank with confidence. DFT often gives a metal weak moments that the real one lacks, so this one's may not be real."]}, "run_times": {"this_property": ["Our DFT code, r²SCAN single point with Bader charges (20 atoms, 400 k-points, spin-polarised): 2.5 min on 16 vCPUs (Intel Xeon)."]}}